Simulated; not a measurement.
{"formula": "Ba3SbO6", "space_group": "R-3", "property": "relaxed structure and formation energy", "method": {"name": "r²SCAN", "program": "dft", "known_error": "On oxides and halides in our tests, it missed measured formation enthalpies by 0.07 eV per atom and volumes by 1% on average. Its competing phases and elements may have used any of our builds. Put on one zero, their energies agreed within 0.13 meV per atom in nine of ten, but about one magnetic run in fifty ended in another state."}, "notes": ["A learned potential took the relaxation's first steps, and DFT finished it. No distortion of lower symmetry was looked for, except any that an order of spins or orbitals brings, so the crystal may be unstable against one.", "The values with spin–orbit coupling rest on a further run, with no atom moved and the spins started along c. All the others leave it out.", "The hull is built from a list of measured and predicted phases of these elements, in the same method. Most of those were relaxed by a learned potential and then loosely by DFT, which in a few left the potential's cell as it was.", "The states at the Fermi level are averaged over about 0.1 eV.", "A label such as Ba1 counts that element's sites, in the structure's order.", "The formation energy is relative to bcc Ba, rhombohedral Sb and O₂ molecules.", "r²SCAN can give a metal moments that are too large, or that the real one lacks, and can choose the wrong order."], "caution": "Some of these results are doubtful; see the notes after them.", "values": {"formation_energy_eV_per_atom": -2.393, "energy_above_hull_meV_per_atom": 78, "cohesive_energy_eV_per_atom": 4.96, "band_gap_eV": 0.0, "states_at_fermi_level_per_eV_per_atom": 0.49, "unenhanced_sommerfeld_coefficient_mJ_per_K2_per_mol_of_atoms": 1.17, "density_g_per_cm3": 5.96, "volume_Å3_per_atom": 17.53, "magnetic_order": "ferromagnetic", "kind_of_order_is_decided_in_this_method": false, "net_moment_μB_per_formula_unit": 1.0, "formation_energy_with_spin_orbit_eV_per_atom": -2.39, "band_gap_with_spin_orbit_eV": 0.0, "states_at_fermi_level_with_spin_orbit_per_eV_per_atom": 0.5, "dimensions_of_bonding": 3, "is_polar": false, "nearest_neighbours_Å": {"Sb–O": 1.99, "Ba–O": 2.59}, "neighbours": {"Ba1": "6 O at 2.59 Å [BaO₆ octahedron, angles 84 to 96°]", "Ba2": "9 O (3 at 2.68, 3 at 2.91 and 3 at 3.38 Å) [3 more O at 3.76 Å]", "Sb": "6 O at 1.99 Å [SbO₆ octahedron]", "O": "1 Sb at 1.99 Å and 4 Ba (3 at 2.59 to 2.91 and 1 at 3.38 Å)"}, "shortest_distances_of_other_pairs_Å": {"Ba–Sb": 3.57, "Ba–Ba": 3.85}, "lowest_mixture_of_other_formulas": [{"formula": "Ba5Sb2O9(O2)", "space_group": "C2/c", "share_of_atoms": 0.9, "formation_energy_eV_per_atom": -2.439, "structure_is_by_analogy": true}, {"formula": "BaO", "space_group": "Fm-3m", "share_of_atoms": 0.1, "formation_energy_eV_per_atom": -2.759, "structure_is_from": "the Materials Project"}], "energy_above_that_mixture_meV_per_atom": 78}, "structure": {"cell": {"a": 6.397, "c": 14.842}, "sites": [["Ba", "3a", 0, 0, 0], ["Ba", "6c", 0, 0, 0.2596], ["Sb", "3b", 0, 0, 0.5], ["O", "18f", 0.053, 0.276, 0.5779]], "relaxed_in": "r²SCAN", "before_relaxation": {"source": "a calculated one from the Alexandria database", "space_group": "R-3", "cell": {"a": 6.475, "c": 15.097}, "sites": [["Ba", "3a", 0, 0, 0], ["Ba", "6c", 0, 0, 0.2614], ["Sb", "3b", 0, 0, 0.5], ["O", "18f", 0.0516, 0.2757, 0.578]]}}, "notes_on_the_results": {"notes": ["Through its 6 O, Ba1 shares faces with 2 Ba, edges with 6 Ba, and corners with 6 Sb. Through its 9 O, Ba2 shares faces with 1 Ba and 1 Sb, edges with 9 Ba and 3 Sb, and corners with 6 Ba. Through its 6 O, Sb shares faces with 2 Ba, edges with 6 Ba, and corners with 6 Ba.", "Another structure of this formula, one from Alexandria in space group P2_1/c, lies 6 meV per atom below the crystal. That structure has a formation energy of −2.399 eV per atom and 17.5 Å³ per atom, and is listed with 20 atoms in its primitive cell. On its own mesh of k-points, that structure's gap is zero in r²SCAN (a full calculation may find another magnetic order, and a gap that differs by about 1 eV).", "The magnetic order is undecided, since a rougher run with opposed spins, which are slight within the atomic spheres, ended near or below parallel spins and wasn't followed up.", "The crystal's carriers and moments are those of holes in its anions' p bands. A functional without exact exchange spreads such holes too far, and so can a hybrid on the same symmetric structure. A real crystal would probably trap them, on single anions or in bonds between two, and not be a magnetic metal."]}, "run_times": {"relaxation_and_ground_state": ["The learned potential PET-MAD, first guess at the structure, which DFT may not use (10 atoms): 12 s on 4 vCPUs (Intel Xeon).", "r²SCAN single point, 4 runs (10 atoms): from 12 s (4×4×4 k-mesh, spin-polarised) to 36 s (162 k-points, spin-polarised, light settings) on 4 vCPUs (Intel Xeon), summing to 81 s.", "r²SCAN single point, 10 runs: from 7 s (20 atoms, 81 k-points, spin-polarised, light settings) to 42 s (10 atoms, 162 k-points, spin-polarised, light settings) on 16 vCPUs (Intel Xeon), summing to 3.4 min.", "r²SCAN relaxation, 2 runs (10 atoms): 15 s (8×8×8 k-mesh, 4 steps) and 17 s (6×6×6 k-mesh, spin-polarised, 6 steps) on 16 vCPUs (Intel Xeon).", "r²SCAN single point with band energies, 3 runs (10 atoms, 8×8×8 k-mesh, spin-polarised): from 12 s (bands at 25 k-points) to 19 s (bands at 15 k-points) on 16 vCPUs (Intel Xeon), summing to 50 s.", "r²SCAN single point with density of states (10 atoms, 5×5×5 k-mesh, 10×10×10 k-mesh for the density of states, spin-polarised): 11 s on 16 vCPUs (Intel Xeon).", "r²SCAN+SOC single point with density of states (10 atoms, 5×5×5 k-mesh, 10×10×10 k-mesh for the density of states): 49 s on 16 vCPUs (Intel Xeon).", "Together these used 98 vCPU-minutes."]}}